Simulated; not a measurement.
{"capacitor": "A film of polar (Pca2₁) Hf₀.₅Zr₀.₅O₂ (001), 8 cation planes thick, at the polar bulk's lattice, between CoSi₂(110) electrodes", "model": "It's a periodic stack at 0 K, which starts as one domain with abrupt, coherent interfaces, though the search may move their outermost anions. One slab of the electrode joins the film's top to the next image's bottom, which shorts the capacitor. The cell's area is 79.2 Å², each plane has 6 of the film's cations, and the electrodes are strained onto it. The alloy is one ordered arrangement, with the same composition in every layer, so its gap can differ from a random alloy's. Unless a change is named, the film starts stoichiometric, with each face ending in half of a plane of O, one for each outermost cation. Polarisation is counted from the cubic fluorite's, with every O kept between its two planes of cations.", "method": "Plane-wave PAW DFT in VASP 6.6.1 at 520 eV, with 2 irreducible k-points, Gaussian smearing of 0.15 eV and no spin. For each face the learned potential PET-MAD proposed structures, from a basin-hopping search of the registry and the outermost atoms' places, at one orientation of the electrode. Where it found several low ones, they were ranked by three DFT steps each, in a film of 6 cation planes whose middle was held as in the bulk. The whole stack's atoms and its third cell vector were then relaxed in r²SCAN+rVV10, with PET-MAD proposing the steps. Every other method is a single point on that structure. A barrier is the distance from the Fermi level to the film's band edge, extrapolated to its outermost cations along the straight line of the electrostatic potential at its middle's atoms, whose slope is the field. In a polar (001) fluorite that line is fitted with a tail from each face, which falls to 31% a plane, so its field is the one that the middle would have without the faces' distortions. r²SCAN+rVV10's edges are those of a crystal that repeats the film's middle, on a Γ-centred mesh and without spin–orbit coupling. Each other method's edges are those, moved by its difference from r²SCAN+rVV10 in the bulk. r²SCAN+rVV10, PBEsol, LDA and RPBE, whose gaps are too small, are each self-consistent in the whole stack. The values with HSE06's edges keep r²SCAN+rVV10's potential and Fermi level in the stack. The polarisation is the Berry phase of the crystal that repeats the middle, and the displacement field adds the electrons' response to the film's field, by PBEsol's optical permittivity. A layer's offset is null where it lacks a fifth or more of the bulk's anions. A contact is a pair within 1.2 times the sum of its covalent radii, and isn't a bond where anions lie between two metals.", "known_errors": "These ideal interfaces miss our marks against measured ones, which are rough, oxidised and full of defects. Our 52 barriers with HSE06's edges are a mean of 0.6 eV (28%) off, counting three that we couldn't calculate as wholly wrong, and their changes between electrodes 0.47 eV (94%), with 71% of signs right. In GaN the Fermi level always came out too near the valence band, by up to 1.2 eV. In our own tests, HSE06 in the whole stack differed from its edges alone by a mean of 0.15 eV, and by up to 0.7 (25%). An electrode twice as thick moved two stacks' barriers by up to 0.07 eV (3%), and Quantum ESPRESSO matched VASP's PBEsol barriers to a mean of 0.01 eV (under 1%). The barriers' changes on switching also miss our mark. Eight are a mean of 0.7 eV (130%) from measured ones, which is worse than guessing no change. SrRuO₃'s screening length on BaTiO₃ is 2.1 and 3.4 times two measured ones. An electrode twice as thick moved two stacks' changes by 0.05 eV (14 and 10%). Faces of nearly the same energy can have very different barriers, and the search can miss a lower one. Between HfO₂, Hf₀.₅Zr₀.₅O₂ and ZrO₂ on one electrode, beyond the usual shift between those films, 30% of the barriers differed by over 0.25 eV (14% of their mean), and the worst by 2.5 eV, which can reverse the change on switching. So such a difference may come from the face that was found, and not from the film or electrode.", "the_film's_bulk": {"lattice": "stress-free", "atoms_in_its_cell": 12, "that_cell's_r²SCAN+rVV10_edges_A": [5.245, 5.035, 5.057], "angles_deg": [90.0, 90.0, 90.0], "gaps_eV": {"r²SCAN+rVV10": 4.59, "PBEsol": 4.03, "LDA": 3.97, "RPBE": 4.14, "TASK": 5.33, "HSE06": 5.75}, "the_polar_phase's_r²SCAN+rVV10_polarisation_across_the_film_uC_per_cm2": 54.7, "its_PBEsol_optical_permittivity": 5.22}, "the_electrodes": {"crystal": "fluorite-type CoSi₂", "face": "CoSi₂(110)", "r²SCAN+rVV10_bulk_a_b_c_A": [5.307, 5.307, 5.307], "principal_strains_to_fit_the_film_percent": [0.6, -1.2], "atomic_planes": 5, "atoms_in_its_first_plane": {"Co": 4, "Si": 8}}, "on_switching": {"about": "The downward state is the upward one inverted. Each polarity has its own lowest interfaces, so these include any change in their bonding or registry, which a real electrode may not follow. The effective screening length is ε₀ times the barrier's change over the displacement field's, and is negative where that bonding outweighs the imperfect screening.", "either_electrode": {"electron_barrier_with_the_polarisation_pointing_away_less_towards_it_eV": {"the_methods_agree_in_sign": "yes"}}}, "polarised_upwards": {"outcome": "It stays polar, with 110% of the bulk's polarisation across its middle.", "between_the_outermost_cation_planes_A": 17.5, "barriers_at_the_bottom_and_top_eV": {"HSE06's edges on r²SCAN+rVV10's line-up": {"for_electrons": [1.99, 2.41], "for_holes": [3.82, 3.4]}, "r²SCAN+rVV10": {"for_electrons": [1.57, 1.99], "for_holes": [3.08, 2.66]}, "PBEsol": {"for_electrons": [1.3, 1.71], "for_holes": [2.78, 2.37]}, "LDA": {"for_electrons": [1.23, 1.65], "for_holes": [2.8, 2.38]}, "RPBE": {"for_electrons": [1.38, 1.8], "for_holes": [2.82, 2.4]}, "PBEsol_on_a_finer_k-mesh": {"for_electrons": [1.28, 1.7], "for_holes": [2.8, 2.39]}}, "r²SCAN+rVV10_in_the_middle": {"upward_polarisation_of_its_structure_at_no_field_uC_per_cm2": 60.1, "upward_displacement_field_uC_per_cm2": 61.2, "strain_across_the_film_percent": -0.6}, "r²SCAN+rVV10_cation_planes_from_the_bottom": {"height_A": [0.0, 2.5, 5.03, 7.56, 10.08, 12.57, 15.05, 17.5], "cations'_offset_above_their_layer's_anions_A": [null, 0.31, 0.31, 0.32, 0.33, 0.33, 0.32, null], "that_offset_in_the_bulk_A": [0.29, 0.29, 0.29, 0.29, 0.29, 0.29, 0.29, 0.29], "states_at_the_Fermi_level_per_eV_and_cation": [0.084, 0.0036, 0.00025, 2.3e-05, 3.6e-05, 0.00041, 0.0056, 0.095], "cations'_mean_Bader_charge_e": [2.5, 2.67, 2.67, 2.67, 2.67, 2.67, 2.66, 2.38]}, "r²SCAN+rVV10_interfaces": {"bottom": {"outermost_cations_to_the_electrode's_first_plane_A": 2.67, "that_plane's_buckling_A": 0.33, "outermost_non-metals'_heights_beyond_those_cations_A": {"O": [1.17, 1.27, 1.33, 1.34, 1.36, 1.69]}, "contacts_from_the_film_to_the_electrode": [{"pair": "O–Si", "per_nm2": 8.8, "shortest_and_mean_A": [1.68, 1.72]}, {"pair": "O–Co", "per_nm2": 5.0, "shortest_and_mean_A": [1.99, 2.09]}, {"pair": "Zr–Co", "per_nm2": 5.0, "shortest_and_mean_A": [2.56, 2.98]}, {"pair": "Hf–Si", "per_nm2": 3.8, "shortest_and_mean_A": [2.8, 3.03]}, {"pair": "Zr–Si", "per_nm2": 7.6, "shortest_and_mean_A": [2.92, 3.15]}, {"pair": "Hf–Co", "per_nm2": 1.3, "shortest_and_mean_A": [3.55, 3.55]}], "Bader_charge_of_the_electrode's_nearer_half_e_per_nm2": 4.84, "outermost_non-metals'_mean_Bader_charges_e": {"O": -1.49}, "search": "PET-MAD relaxed 192 structures, and DFT tried 4. In J/m² over the chosen one they had 0.00, 0.08, 0.09, 0.10 in r²SCAN+rVV10, roughly, and 0.00, 0.06, 0.07, 0.08 on PET-MAD."}, "top": {"outermost_cations_to_the_electrode's_first_plane_A": 2.42, "that_plane's_buckling_A": 0.33, "outermost_non-metals'_heights_beyond_those_cations_A": {"O": [-0.53, -0.52, 0.63, 0.64, 0.95, 1.09]}, "contacts_from_the_film_to_the_electrode": [{"pair": "O–Si", "per_nm2": 5.0, "shortest_and_mean_A": [1.74, 1.77]}, {"pair": "O–Co", "per_nm2": 2.5, "shortest_and_mean_A": [2.09, 2.09]}, {"pair": "Zr–Co", "per_nm2": 5.0, "shortest_and_mean_A": [2.46, 2.76]}, {"pair": "Zr–Si", "per_nm2": 8.8, "shortest_and_mean_A": [2.75, 2.99]}, {"pair": "Hf–Si", "per_nm2": 8.8, "shortest_and_mean_A": [2.81, 3.07]}, {"pair": "Hf–Co", "per_nm2": 3.8, "shortest_and_mean_A": [3.16, 3.42]}], "the_film_is_reconstructed_here": "Its atoms under the outermost cations lie up to 1.1 Å from the bulk's sites.", "Bader_charge_of_the_electrode's_nearer_half_e_per_nm2": 0.14, "outermost_non-metals'_mean_Bader_charges_e": {"O": -1.42}, "search": "PET-MAD relaxed 192 structures, and DFT tried 4. In J/m² over the chosen one they had 0.02, 0.03, 0.03, 0.00 in r²SCAN+rVV10, roughly, and -0.01, -0.00, -0.00, 0.00 on PET-MAD."}}, "r²SCAN+rVV10_structure": {"formula": "O96Hf24Zr24Co20Si40", "cell_A": [[5.245, 0.0, 0.0], [0.005, 15.105, 0.0], [0.586, 5.709, 30.05]], "only_these_atoms_are_printed": "those from 0.7 Å inside the outermost cations' planes to 3.7 Å outside", "atoms_x_y_z_A": "Si 3.72 11.55 -2.83; Si 1.06 11.54 -2.81; Si 3.61 3.74 -2.80; Co 2.30 1.89 -2.76; Si 1.20 3.80 -2.76; Si 1.26 7.74 -2.75; Si 3.72 0.09 -2.60; Si 1.03 0.04 -2.58; Co 2.42 5.85 -2.56; Co 2.39 9.78 -2.55; Si 3.85 7.62 -2.55; Co 2.39 13.28 -2.50; O 4.99 11.24 -1.69; O 3.69 8.87 -1.36; O 4.06 6.43 -1.34; O 1.08 8.70 -1.33; O 1.24 4.61 -1.27; O 3.99 3.72 -1.17; Zr 2.43 2.71 -0.06; Hf 5.07 0.09 -0.05; Hf 5.13 9.92 -0.03; Zr 2.47 12.65 -0.02; Zr 2.52 7.58 0.05; Hf 4.98 5.06 0.10; O 3.35 1.02 0.61; O 3.43 10.97 0.62; O 0.71 1.70 0.66; O 0.79 11.64 0.67; O 4.65 10.90 16.97; O 1.96 11.86 16.98; Hf 5.09 2.28 17.15; Zr 2.63 5.03 17.47; Zr 2.84 10.13 17.51; Hf 0.17 12.63 17.53; Zr 2.67 14.99 17.66; Hf 0.14 7.85 17.68; O 4.52 6.02 18.13; O 1.53 1.66 18.15; O 1.80 6.74 18.45; O 4.25 1.06 18.59; Co 3.00 7.88 19.74; Si 1.77 2.11 19.83; Si 4.28 5.86 19.85; Co 3.00 4.02 19.88; Si 1.56 9.73 19.91; Co 2.98 11.53 19.91; Si 4.33 9.66 19.92; Si 1.65 13.45 19.96; Si 4.20 2.19 20.00; Si 4.32 13.33 20.02; Si 1.82 5.89 20.03; Co 3.09 0.15 20.07"}}, "run_times": ["r²SCAN+rVV10 relaxation of the film's bulk crystal in VASP (12 atoms): 974 s on 32 vCPUs (AMD EPYC).", "r²SCAN+rVV10, PBEsol, LDA, RPBE, TASK band edges of the film's bulk crystal in VASP (12 atoms): 110 s on 32 vCPUs (AMD EPYC).", "HSE06 band edges of the film's bulk crystal in VASP (12 atoms): 2,856 s on 32 vCPUs (AMD EPYC).", "r²SCAN+rVV10 Berry phases and PBEsol optical permittivity of the film's bulk crystal in VASP (12 atoms): 1,084 s on 32 vCPUs (AMD EPYC).", "r²SCAN+rVV10 relaxation of an electrode's bulk crystal in VASP (12 atoms): 708 s on 16 vCPUs (AMD EPYC).", "search for an interface's structure with the learned potential PET-MAD, 2 runs (132 atoms): 812 to 1,065 s each on 32 vCPUs (AMD EPYC).", "first relaxation of a capacitor with the learned potential PET-MAD, 8 runs (168 to 204 atoms): 19 to 32 s each on 8 vCPUs (AMD EPYC).", "r²SCAN+rVV10 relaxation of a capacitor in VASP, with steps from PET-MAD, 9 runs (168 to 204 atoms): 1,866 to 5,222 s each on 32 vCPUs (AMD EPYC, Intel Xeon).", "r²SCAN+rVV10 single point of a capacitor in VASP, with Bader charges by critic2 (204 atoms): 1,759 s on 32 vCPUs (AMD EPYC).", "PBEsol, LDA, RPBE single points of a capacitor in VASP (204 atoms): 2,325 s on 32 vCPUs (AMD EPYC).", "PBEsol single point of a capacitor in VASP (204 atoms): 1,355 s on 32 vCPUs (AMD EPYC).", "r²SCAN+rVV10 single point of a capacitor with spin in VASP (204 atoms): 3,611 s on 32 vCPUs (AMD EPYC).", "single points of a capacitor in VASP, with no result: 2,184 s on 32 vCPUs (AMD EPYC).", "r²SCAN+rVV10 band edges and Berry phase of a crystal that repeats the film's middle in VASP (12 atoms): 93 s on 32 vCPUs (AMD EPYC)."]}